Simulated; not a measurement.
{"formula": "ScZr2Ni4Si4", "space_group": "Immm", "property": "plasma frequency and Fermi velocity", "method": {"name": "r²SCAN", "program": "The DFT code and BoltzTraP2 26.3.1", "known_error": "In our tests on 28 metals, its plasma frequencies missed the measured ones by 13% in the median and were mostly too high, most of all in the magnets Fe and FeSn, at 1.7 and 2.6 times the measured."}, "notes": ["BoltzTraP2 interpolated the bands from 560 irreducible k-points. The sums over the Fermi surface are at 300 K, without spin–orbit coupling. The plasma frequency is Drude's, unscreened. All electrons are taken to have one mean free path λ, which isn't calculated. Correlations that make electrons heavier are left out."], "values": {"plasma_frequency_eV": 2.36, "rms_fermi_velocity_1e5_m_per_s": 2.23, "resistivity_times_mean_free_path_1e-16_ohm_m2": 24.7, "lowest_plasma_frequency_eV": 1.65, "highest_plasma_frequency_eV": 2.77, "resistivity_times_mean_free_path_along_best_axis_1e-16_ohm_m2": 17.0, "resistivity_times_mean_free_path_along_worst_axis_1e-16_ohm_m2": 39.1}, "structure": {"cell": {"a": 3.857, "b": 6.379, "c": 12.7}, "sites": [["Sc", "2a", 0, 0, 0], ["Zr", "4j", 0.5, 0, 0.3733], ["Ni", "8l", 0, 0.301, 0.3232], ["Si", "4h", 0, 0.193, 0.5], ["Si", "4i", 0, 0, 0.2146]], "relaxed_in": "r²SCAN", "starting_structure": "a calculated one from the Open Quantum Materials Database"}, "ground_state": {"method": "r²SCAN", "program": "dft", "energy_above_hull_meV_per_atom": 11, "magnetic_order": "none"}, "notes_on_the_results": {"notes": ["The plasma frequency is 2.77 eV along b, 2.52 along a and 1.65 along c, with a root mean square of 2.36. On their own k-mesh, these sums have 0.61 states per eV and atom at the Fermi level.", "The resistivity times λ is 17.0 × 10⁻¹⁶ Ω m² along b, 26.8 along a and 39.1 along c, with a harmonic mean of 24.7."]}, "run_times": {"this_property": ["r²SCAN single point with band energies, 5 runs (11 atoms, 288 k-points): from 10 s (bands at 93 k-points) to 16 s (bands at 560 k-points) on 16 vCPUs (AMD EPYC), summing to 68 s.", "BoltzTraP2, band interpolation and Boltzmann transport, 3 runs (11 atoms, 6 bands): from 3 s (93 irreducible k-points) to 5 s (560 irreducible k-points) on 4 vCPUs (AMD EPYC), summing to 11 s.", "Together these used 19 vCPU-minutes."]}}